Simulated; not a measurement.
{"formula": "NiZrSnSe3", "space_group": "Cmcm", "property": "band gap", "method": {"name": "HSE06, without phonons or spin–orbit coupling, but for the values that name the coupling", "program": "dft", "known_error": "In our tests HSE06 closed several narrow gaps, of up to 0.3 eV, and an optical one of 0.75 eV. A zero can also be false where the real crystal has a lower symmetry."}, "notes": ["The calculation keeps the crystal's symmetry, so it could miss a gap that needs orbitals or charges to order, or atoms to pair."], "caution": "The crystal's structure or ground state is in some doubt; see the notes after the results.", "structure": {"cell": {"a": 3.736, "b": 13.976, "c": 10.132}, "sites": [["Ni", "4c", 0, 0.4416, 0.25], ["Zr", "4a", 0, 0, 0], ["Sn", "4c", 0, 0.7992, 0.25], ["Se", "4c", 0, 0.0584, 0.25], ["Se", "8f", 0, 0.3624, 0.039]], "relaxed_in": "r²SCAN+rVV10", "starting_structure": "a calculated one from the Alexandria database"}, "values": {"band_gap_eV": 0.0, "band_gap_with_spin_orbit_eV": 0.0}, "ground_state": {"method": "r²SCAN+rVV10", "program": "dft", "energy_above_hull_meV_per_atom": 89, "band_gap_eV": 0.0, "band_gap_with_spin_orbit_eV": 0.0, "magnetic_order": "none"}, "notes_on_the_results": {"notes": ["The bands touch, cross or nearly do, so any gap is under 0.05 eV.", "The band edges aren't followed once the gap has closed, so how far the bands overlap or have crossed is unknown.", "When HSE06 is made self-consistent with spin–orbit coupling, any gap is still under 0.05 eV.", "The remaining notes are on the crystal's structure and ground state.", "The ground state's bands, in r²SCAN+rVV10, touch or overlap only slightly, and that functional can close a real gap."]}, "run_times": {"this_property": ["HSE06 single point with band energies (12 atoms, 81 k-points, bands at 13 k-points): 37 s on 16 vCPUs (AMD EPYC).", "HSE06 single point (12 atoms, 81 k-points): 29 s on 16 vCPUs (Intel Xeon).", "HSE06+SOC single point with band energies (12 atoms, 81 k-points, bands at 3 k-points): 7.0 min on 32 vCPUs (Intel Xeon).", "Together these used 4.1 vCPU-hours."]}}